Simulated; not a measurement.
{"formula": "PbB4O7", "space_group": "Pmn2_1", "property": "point defect", "of": {"defect": "interstitial O"}, "method": {"name": "r²SCAN supercell at one k-point, searched from several starting structures in PBEsol, corrected for its size, and set against HSE06's band edges", "program": "VASP 6.6.1, with our DFT code for the band edges and the permittivity, and pydefect 0.10.1 for the correction"}, "notes": ["Charges from +2 to −2 were calculated, in a supercell of 120 atoms whose images lie 9.6 Å apart. There, at one mean-value k-point, away from Γ, VASP relaxed 17 defect structures with PBEsol, and then, with r²SCAN, the best at each charge that the defect held. A relaxation stops, often at its first step in the second functional, once it is predicted to gain under 4 meV more in the first or 8 meV in the second, and that gain is counted. One that runs out of steps may have up to 50 meV left. The size correction (after Kumagai and Oba) uses a static permittivity of 12 to 22 by axis.", "The remaining notes are on the crystal's structure and ground state.", "The gap in r²SCAN is typically 20 to 30% too narrow, by our tests.", "With spin–orbit coupling a gap in r²SCAN is usually too narrow, so it needn't be nearer the real one than the gap without."], "caution": "Some of these results are doubtful; see the notes after them.", "structure": {"cell": {"a": 10.858, "b": 4.46, "c": 4.249}, "sites": [["Pb", "2a", 0, 0.1962, 0], ["B", "4b", 0.1221, 0.6741, 0.4926], ["B", "4b", 0.2485, 0.8233, 0.9653], ["O", "2a", 0, 0.7641, 0.3852], ["O", "4b", 0.1367, 0.7304, 0.8245], ["O", "4b", 0.1446, 0.3609, 0.419], ["O", "4b", 0.2194, 0.872, 0.3197]], "relaxed_in": "r²SCAN", "starting_structure": "a measured one from the Crystallography Open Database"}, "values": {"host_band_gap_eV": 5.63, "stable_charges": [2, 1, 0, -2], "transition_levels": [{"charges": "+2/+1", "above_valence_band_eV": 0.43, "below_conduction_band_eV": 5.2}, {"charges": "+1/0", "above_valence_band_eV": 0.87, "below_conduction_band_eV": 4.76}, {"charges": "0/-2", "above_valence_band_eV": 3.07, "below_conduction_band_eV": 2.56}], "formation_energy_with_fermi_level_at_valence_band_top_eV": {"+2": 2.91, "+1": 3.34, "0": 4.2, "-2": 10.34}, "formation_energy_with_fermi_level_in_mid_gap_eV": 4.2, "growth_for_these_energies": {"favours_the_defect": "most", "chemical_potentials_from_elements_at_0_K_eV": {"O": -1.1}, "in_equilibrium_with": ["O₂ gas at 1000 K and 1 bar"]}, "opposite_growth": {"chemical_potentials_from_elements_at_0_K_eV": {"O": -3.65}, "in_equilibrium_with": ["elemental Pb", "solid B₂O₃ from the Materials Project"], "adds_to_formation_energy_eV": 2.55}, "unpaired_electrons": {"+2": 0, "+1": 1, "0": 0, "-2": 0}, "capture_of_a_carrier": {"charge_before": 1, "captures": "electron", "zero_phonon_line_eV": 4.76, "relaxation_energy_eV": 1.05, "mean_phonon_energy_meV": null, "huang_rhys_factor": null, "classical_barrier_to_nonradiative_capture_eV": null, "emission_peak_if_radiative_eV": 3.71, "emission_width_at_300_K_eV": 0.71}}, "ground_state": {"method": "r²SCAN", "program": "our DFT code", "energy_above_hull_meV_per_atom": 0, "magnetic_order": "none"}, "notes_on_the_results": {"notes": ["Aligned by the mean electrostatic potential, HSE06's valence-band top lies 0.65 eV below r²SCAN's, and its conduction-band bottom 0.17 eV above r²SCAN's, whose gap is 4.80 eV with the supercell's settings. These values leave out spin–orbit coupling, which narrows the ground state's gap by 0.58 eV. Unless it is said below, a deep level stays put while those edges move, so its depth changes by that edge's shift.", "The level (0/−2) takes more than one electron at once (negative U), and there the charge −1 lies 1.69 eV higher.", "At a charge of −2, it has 2 B at 1.44 Å and 1 Pb at 2.15 Å, and 2 B atoms have moved 0.7 Å towards it. At a charge of 0, it has 1 O at 1.39 Å and 1 B at 1.41 Å. At a charge of +1, with one unpaired electron and 52% of the atoms' spin on one O and one Pb, it has 1 O at 1.39 Å. At a charge of +2, it has 1 O at 1.39 Å.", "From its element at 0 K, whatever else that would form, it costs 1.10 eV less.", "At a charge of +1 the defect can capture an electron from the conduction-band bottom, which frees 4.76 eV. The atoms then rearrange, by 30.3 amu^½ Å in mass-weighted distance, and give 1.05 eV to phonons, so the emission peaks at 3.71 eV. Of that relaxation, 0.38 eV is the correction for the cell's size, mostly for the ions' polarisation beyond it. The motion and its forces are only those within the cell. An atom moves by 1.5 Å or more, so that distance is too long if a like site lies nearer. By the forces that set off that motion, the phonons' mean energy is 79 meV, and so the Huang–Rhys factor is 13. That makes the band 0.68 eV wide at half its height in the cold, and 0.71 eV at 300 K. The two states' parabolas cross 3.3 eV up, which is the classical barrier to capture without light. Any error in HSE06's gap passes into these energies. One pair of parabolas doesn't describe so long a move, so the phonons' energy, the Huang–Rhys factor and the barrier can't be trusted. In our tests in GaN, this method's emission peaks were 0.15 to 0.9 eV too low.", "Not every starting structure settled in the search for a distortion that traps a hole at a charge of −2, so a lower state at a charge of −1 may have been missed.", "These further numbers aren't settled. At a charge of −1 the search for a trapped hole found one that is bound by 3.41 eV, but without the hole that structure relaxes in PBEsol to 0.46 eV below the counted one at −2. The distortion that traps the hole costs 0.99 eV, so that its light would peak at 1.23 eV.", "With the Fermi level at the valence-band top, the formation energy is 8.97 eV at a charge of −1. By these runs that charge is never stable.", "O₂ is taken as no richer than at 1000 K and 1 bar, and all else is at 0 K. With the Fermi level less than 0.46 eV below the conduction-band bottom its energy is below zero, so it would form until it had pushed the Fermi level back.", "The level (+2/+1) lies inside r²SCAN's own valence band, and would leave the gap if it moved with that edge to HSE06's. By this method, the last hole at a charge of +2 is bound hardly more deeply, if at all, than one that traps itself in the perfect crystal, which gains 0.31 eV with its self-interaction avoided. So it may belong or pass to the host, and that charge may not be stable. Each charge's spin was chosen at a k-point that splits degenerate levels, and in PBEsol unless another came close there, so a higher one may be the true one. Only its likeliest places were calculated, so a lower one may have been missed. Only the nearest neighbours are listed, so longer bonds may be left out. In such a compound of Pb, HSE06's gap may be too wide as well as too narrow, and the levels' depths err with it. The edges' error also passes into the formation energies of charged states, and of those with a shallow or localised carrier."], "on_the_method": {"known_error": "This sort of defect wasn't checked systematically, but donors' levels deeper than 0.1 eV were 0.4 eV from measured ones on average, and anion vacancies' 0.6 eV; formation energies were 0.5 eV off for Schottky and Frenkel pairs, nearly all in halides, and a like calculation of neutral oxygen vacancies was 0.8 eV off."}}, "run_times": {"this_property": ["Our DFT code, r²SCAN single point (24 atoms, 60 k-points): 11 s on 4 vCPUs (AMD EPYC).", "Our DFT code, HSE06 single point with band energies (24 atoms, 36 k-points, bands at 3 k-points): 42 s on 16 vCPUs (AMD EPYC).", "Our DFT code, r²SCAN single point with band energies (24 atoms, 147 k-points, bands at 4 k-points): 23 s on 4 vCPUs (Intel Xeon).", "Our DFT code, r²SCAN DFPT Γ-point phonons, permittivity and Born charges with their ground state (24 atoms, 60 k-points, further k-points of its own for the field's response): 50 s on 16 vCPUs (AMD EPYC).", "pydefect, finite-size charge corrections, 24 runs: 1 to 7 s each on 4 vCPUs (AMD EPYC), summing to 58 s.", "Its runs, timed or not, include those on the perfect crystal, and any on an element, but not those behind its hull of competing phases."]}}